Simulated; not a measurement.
{"title": "W dissolved in RuTi", "series": ["Guests in RuTi, on the Ru site", "Guests in RuTi, on the Ti site", "W in intermetallic compounds, on a host atom's site"], "method": "Plane-wave PAW DFT in our DFT code, in a neutral periodic cell of the ideal crystal, of fixed size, at 0 K, with no zero-point energy or spin–orbit coupling. The learned potential PET-OMat-S 1.0 proposed starting structures, and gives none of the values. r²SCAN relaxed them with quicker settings: a 2×2×2 k-mesh, a smearing of 0.2 eV, coarser grids, larger cores for a host's late metals, and plane waves that fade out around 390 eV. r²SCAN's energies are single points at those structures, on a 5×5×5 mesh (interpolated from a coarser one) with that cutoff at 450 eV and a search for lower electronic and magnetic states, and are extrapolated from a smearing of 0.1 eV to none. PBEsol, RPBE and optB86b-vdW gave single points on the coarse mesh, with spin only where r²SCAN has moments and with those structures stretched to each one's own lattice, and take r²SCAN's correction for the mesh.", "definitions": "A solution energy is that of putting one guest atom in the crystal, and is positive where that costs energy. The guest comes from body-centred cubic W. A removed host atom goes to a reservoir at either of two limits. Each is where the host meets that pure element (hexagonal close-packed Ru; hexagonal close-packed Ti) or, if that comes first, where the other element's vacancies cost nothing. Each method has its own limits, which are named as in r²SCAN. These are outer bounds, which ignore antisites, the host's other compounds and any that the guest would form. A relaxation volume is by how much the defect would swell a free crystal, from the cell's pressure. The strain energy is roughly what that swelling would take off the solution energy, and hasn't been taken off. A route's highest saddle includes the making of any vacancy, and so is its activation energy in equilibrium, along its easiest direction. Routes and sites that aren't listed aren't compared, and may be lower.", "known_errors": "These solution energies haven't been checked against measurements. In compounds, activation energies were on average 51% off the measured ones, and 9 of 10 were too high. That misses our mark for the values. In tests, a final mesh 1.6 times as dense moved 9 solution energies by 0.03 eV on average (0.9% of their size, and 0.06 eV at most). Cells of twice the size moved 15 solution energies by 0.05 eV on average (1.4% of their size, and 0.19 eV at most). VASP in our DFT code's place moved 9 solution energies by 0.01 eV on average (0.3% of their size, and 0.03 eV at most).", "doubts": ["Some of these results are doubtful; see the notes after them."], "host": {"name": "RuTi", "structure": "CsCl type", "space_group": "Pm-3m (221)", "r²SCAN lattice constants, Å": [3.066, 3.066, 3.066], "r²SCAN bulk modulus, GPa": 229, "supercell": "108 sites, at least 13.01 Å from their images", "formation energy, eV per atom": {"r²SCAN": -0.85, "PBEsol": -0.75, "RPBE": -0.74, "optB86b-vdW": -0.76}, "r²SCAN mean Bader charges, e": {"Ru": -1.45, "Ti": 1.45}, "r²SCAN chemical potentials, in eV from the pure elements'": {"Ru-rich": {"Ru": 0.0, "Ti": -1.7}, "Ti-rich": {"Ru": -1.7, "Ti": 0.0}}}, "sites": {"on the Ru site": {"solution energy, eV": {"against pure Ru": {"r²SCAN": 1.61, "PBEsol": 1.29, "RPBE": 1.37, "optB86b-vdW": 1.24}, "Ru-rich": {"r²SCAN": 1.61, "PBEsol": 1.29, "RPBE": 1.37, "optB86b-vdW": 1.24}, "Ti-rich": {"r²SCAN": -0.09, "PBEsol": -0.22, "RPBE": -0.11, "optB86b-vdW": -0.28}}, "agreement": "r²SCAN, PBEsol, RPBE and optB86b-vdW put its value against pure Ru from 1.24 to 1.61 eV, a spread of 23% of r²SCAN's value.", "in r²SCAN": {"guest's nearest atoms' distances, Å": {"Ti": [2.65, 2.65, 2.65, 2.65, 2.65, 2.65, 2.65, 2.66], "Ru": [3.09, 3.09, 3.09, 3.09, 3.09, 3.09]}, "guest's Bader charge, e": -1.11, "guest's Bader volume, Å³": 20.1, "guest's moment, μB": 0.0, "relaxation volume, Å³": 2.8, "those distances in the perfect crystal, Å": {"Ti": [2.66, 2.66, 2.66, 2.66, 2.66, 2.66, 2.66, 2.66], "Ru": [3.07, 3.07, 3.07, 3.07, 3.07, 3.07]}, "guest's distance from the site, Å": 0.0, "largest move of a host atom, Å": 0.03, "strain energy of the fixed cell, eV": 0.0, "atoms around the guest (x y z from it, Å)": "Ti -1.53 -1.53 1.53; Ti 1.53 -1.53 1.53; Ti -1.53 1.53 1.53; Ti -1.53 1.53 -1.53; Ti -1.53 -1.53 -1.53; Ti 1.53 -1.53 -1.53; Ti 1.53 1.53 -1.53; Ti 1.53 1.53 1.53; Ru 0.00 0.00 3.09; Ru 0.00 0.00 -3.09; Ru -3.09 0.00 0.00; Ru 0.00 -3.09 0.00; Ru 0.00 3.09 0.00; Ru 3.09 0.00 0.00"}}, "on the Ti site": {"solution energy, eV": {"against pure Ti": {"r²SCAN": 1.97, "PBEsol": 1.75, "RPBE": 1.71, "optB86b-vdW": 1.8}, "Ru-rich": {"r²SCAN": 0.27, "PBEsol": 0.25, "RPBE": 0.23, "optB86b-vdW": 0.27}, "Ti-rich": {"r²SCAN": 1.97, "PBEsol": 1.75, "RPBE": 1.71, "optB86b-vdW": 1.8}}, "agreement": "r²SCAN, PBEsol, RPBE and optB86b-vdW put its value against pure Ti from 1.71 to 1.97 eV, a spread of 13% of r²SCAN's value.", "in r²SCAN": {"guest's nearest atoms' distances, Å": {"Ru": [2.65, 2.65, 2.65, 2.65, 2.65, 2.65, 2.65, 2.65], "Ti": [3.08, 3.08, 3.08, 3.08, 3.08, 3.08]}, "guest's Bader charge, e": 0.58, "guest's Bader volume, Å³": 14.8, "guest's moment, μB": 0.0, "relaxation volume, Å³": 0.6, "those distances in the perfect crystal, Å": {"Ru": [2.66, 2.66, 2.66, 2.66, 2.66, 2.66, 2.66, 2.66], "Ti": [3.07, 3.07, 3.07, 3.07, 3.07, 3.07]}, "guest's distance from the site, Å": 0.0, "largest move of a host atom, Å": 0.01, "strain energy of the fixed cell, eV": 0.0, "atoms around the guest (x y z from it, Å)": "Ru -1.53 -1.53 -1.53; Ru -1.53 -1.53 1.53; Ru 1.53 -1.53 1.53; Ru -1.53 1.53 1.53; Ru 1.53 -1.53 -1.53; Ru 1.53 1.53 -1.53; Ru -1.53 1.53 -1.53; Ru 1.53 1.53 1.53; Ti 0.00 0.00 3.08; Ti 0.00 0.00 -3.08; Ti -3.08 0.00 0.00; Ti 0.00 -3.08 0.00; Ti 3.08 0.00 0.00; Ti 0.00 3.08 0.00"}}}, "compared": {"Ru-rich": {"lowest of these sites": {"r²SCAN": "Ti site", "PBEsol": "Ti site", "RPBE": "Ti site", "optB86b-vdW": "Ti site"}, "each route's highest saddle over the guest on its lowest site, eV": {"by Ru vacancies": {"r²SCAN": 8.53, "PBEsol": 8.05, "RPBE": 7.65, "optB86b-vdW": 7.83}, "by Ti vacancies": {"r²SCAN": 5.64, "PBEsol": 5.7, "RPBE": 5.15, "optB86b-vdW": 5.31}}, "lowest of these routes": {"r²SCAN": "by Ti vacancies", "PBEsol": "by Ti vacancies", "RPBE": "by Ti vacancies", "optB86b-vdW": "by Ti vacancies"}}, "Ti-rich": {"lowest of these sites": {"r²SCAN": "Ru site", "PBEsol": "Ru site", "RPBE": "Ru site", "optB86b-vdW": "Ru site"}, "each route's highest saddle over the guest on its lowest site, eV": {"by Ru vacancies": {"r²SCAN": 5.5, "PBEsol": 5.49, "RPBE": 5.04, "optB86b-vdW": 5.33}, "by Ti vacancies": {"r²SCAN": 9.39, "PBEsol": 9.18, "RPBE": 8.46, "optB86b-vdW": 8.92}}, "lowest of these routes": {"r²SCAN": "by Ru vacancies", "PBEsol": "by Ru vacancies", "RPBE": "by Ru vacancies", "optB86b-vdW": "by Ru vacancies"}}}, "notes_on_the_results": {"doubts": ["The route by Ru vacancies has doubts, which its own record lists."]}, "run_times": ["r²SCAN relaxation of the perfect supercell, in our DFT code (108 atoms): 68 s on 16 vCPUs (AMD EPYC).", "r²SCAN single points at the full cutoff, on the fine mesh with a search for lower electronic states, and on the coarse mesh, in our DFT code, 3 runs (108 atoms): 961 to 1,311 s each on 16 vCPUs (AMD EPYC).", "single points in PBEsol, RPBE, optB86b-vdW, in our DFT code, 3 runs (108 atoms): 217 to 323 s each on 8 vCPUs (AMD EPYC, Intel Xeon).", "relaxations of a reference crystal or molecule in each functional, in our DFT code, 8 runs (1 to 2 atoms): 5 to 13 s each on 8 vCPUs (AMD EPYC).", "a search for single sites' forms with the learned potential PET-OMat-S 1.0, which only proposes structures, 2 runs (108 atoms): 67 to 95 s each on 4 vCPUs (AMD EPYC).", "r²SCAN relaxations of one site, in our DFT code, 2 runs (108 atoms): 190 to 191 s each on 8 vCPUs (AMD EPYC)."]}